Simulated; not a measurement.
{"formula": "CrPSe2S2", "space_group": "C2/m", "property": "refractive index and optical absorption", "method": {"name": "r²SCAN+rVV10 by independent particles, moved to HSE06's gap, without excitons, local fields, phonons or spin–orbit coupling", "program": "dft", "known_error": "We have no test on magnets, and in our tests on 54 other crystals with direct gaps over 1.2 eV, it missed the refractive index measured below the gap by 3% on average."}, "notes": ["In a magnet one shift for all transitions is crude, and those within an ion's own shell, which colour many such crystals, are missing. Local fields would lower the index and the absorption most for light polarised perpendicular to its layers. In our tests on four layered semiconductors, that index less the one within the layers was 0.2 to 0.6 too high, so a large birefringence may be half the real one, and a small one many times too small or of the wrong sign.", "HSE06 can open a false gap in a magnetic chalcogenide, pnictide or intermetallic compound of V, Cr, Fe, Co or Ni that is really a metal, or make a real gap far too wide: in one of our tests three times the measured one.", "The onsets share the error of HSE06's gap. In our tests on 44 magnetic insulators of 3d metals, HSE06 missed the measured gap, mostly an edge of absorption, by 0.7 eV on average, and was usually too wide.", "The remaining notes are on the crystal's structure and ground state.", "Without a U, the gap in r²SCAN+rVV10 of a compound with moments on an open d shell can be several times too narrow.", "r²SCAN+rVV10 can choose the wrong magnetic order, or give one to a crystal that really has none."], "caution": "The crystal's structure or ground state is in some doubt; see the notes after the results.", "structure": {"cell": {"a": 11.099, "b": 7.341, "c": 6.447, "beta": 91.85}, "sites": [["Cr", "4g", 0, 0.2468, 0], ["P", "4i", 0.2056, 0, 0.8374], ["Se", "8j", 0.1331, 0.2459, 0.6927], ["S", "4i", 0.1278, 0, 0.1295], ["S", "4i", 0.394, 0, 0.8208]], "relaxed_in": "r²SCAN+rVV10", "starting_structure": "a calculated one, made by putting other elements into a structure from the Materials Project or the Crystallography Open Database and relaxing it with the learned potential PET-OMat"}, "values": {"refractive_index_at_long_wavelengths": 2.81, "electronic_permittivity": 7.88, "refractive_index_at_589_nm": 3.34, "refractive_index_at_589_nm_by_polarisation": {"at 4° from c": 2.88, "along b": 3.46, "nearly perpendicular to the bc plane": 3.66}, "birefringence_at_long_wavelengths": 0.409, "birefringence_at_589_nm": 0.776, "abbe_number": null, "onset_of_direct_absorption_at_1_per_μm_eV": 1.97, "onset_above_band_gap_eV": 0.51, "onset_of_direct_absorption_at_10_per_μm_eV": 2.4, "direct_absorption_at_589_nm_per_μm": 5.9, "efficiency_of_an_ideal_solar_cell_0.5_μm_thick_by_direct_absorption_percent": 19.2}, "ground_state": {"method": "r²SCAN+rVV10", "program": "dft", "energy_above_hull_meV_per_atom": 22, "magnetic_order": "antiferromagnetic"}, "notes_on_the_results": {"notes": ["Every transition is moved up by 0.67 eV, which makes the least direct gap 1.46 eV, as in HSE06. That is also its band gap.", "The transition across r²SCAN+rVV10's least direct gap is forbidden or nearly so: its Kane energy 2|p|²/m is under 0.01 eV. The first transition at that point whose mean Kane energy is 1 eV or more lies 1.31 eV higher.", "Direct absorption that is under 1 per μm, but can still matter in a thick piece, begins at the least direct gap of 1.46 eV.", "Some polarisation reaches 1 per μm at 1.95 eV, and at 2.16 eV all of them do, a spread of 0.21 eV. The first polarisation lies along b and the last at 26° from c, 90° apart.", "Up to 8 eV, the mean ε₂, smoothed by 0.1 eV, has peaks of 4.9 at 2.5 eV and 8.6 at 4.1 eV.", "Light of 589 nm lies above the direct gap, so the index there is the real part of a complex one, which we haven't tested and which can change fast with the wavelength. The mean index doesn't rise from 656 nm to 486, where it is 3.20 and 2.96, so it has no Abbe number.", "Sunlight (AM1.5G) offers 30.4 mA/cm² above the band gap of 1.46 eV, of which a film 500 nm thick on a mirror, with no reflection at its front, absorbs 18.2. With only the radiative loss of a perfect absorber with that gap, a film's efficiency would be 19.2%.", "The remaining notes are on the crystal's structure and ground state.", "The crystal lies 22 meV per atom above another structure of this formula, one from OQMD in space group C2/m too but with its atoms arranged differently."]}, "run_times": {"this_property": ["HSE06 single point with band energies (24 atoms, 18 k-points, bands at 4 k-points, spin-polarised): 66 s on 16 vCPUs (AMD EPYC).", "r²SCAN+rVV10 single point with independent-particle optics (24 atoms, 80 k-points, 40-point k-mesh for the optics, 245 bands, k·p interpolation between the k-points, spin-polarised): 70 s on 16 vCPUs (AMD EPYC).", "r²SCAN+rVV10 single point with independent-particle optics (24 atoms, 80 k-points, 1 k-point for the optics, 55 empty bands, spin-polarised): 52 s on 16 vCPUs (AMD EPYC).", "Together these used 50 vCPU-minutes."]}}